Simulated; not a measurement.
{"formula": "C26H32B2N2P2", "space_group": "P-1", "property": "effective masses", "method": {"name": "r²SCAN+rVV10 without spin–orbit coupling or phonons, as the bare bands' conductivity masses, averaged over each edge's carriers at 300 K", "program": "The DFT code and BoltzTraP2 26.3.1"}, "notes": ["A carrier's mass is the harmonic mean over directions.", "The distance to the next band is the least at one k-point, among the states within 0.1 eV of the edge.", "A density-of-states mass gives the effective density of states at 300 K, and can lie under the conductivity mass where a band isn't parabolic.", "Coordinates of k are in the reciprocal axes of the conventional cell.", "The remaining notes are on the crystal's structure and ground state.", "In a crystal of molecules, the gap in r²SCAN+rVV10 was typically 35 to 45% narrower than by G₀W₀ in our tests."], "values": {"electron_mass_mₑ": 4.0, "electron_masses_by_direction_mₑ": {"at 25° from [1−10]": 2.6, "at 10° from [110]": 4.6, "at 13° from the normal to the ab plane": 6.6}, "electron_density_of_states_mass_mₑ": 3.3, "effective_density_of_conduction_states_at_300_K_per_cm3": 1.5e+20, "conduction_bottom_at": "Γ", "distance_to_the_next_conduction_band_eV": 0.06, "hole_mass_mₑ": 15, "hole_masses_by_direction_mₑ": {"at 21° from the normal to the ac plane": 9.9, "at 17° from [101]": 16, "at 19° from [10−1]": 24}, "hole_density_of_states_mass_mₑ": 9.2, "effective_density_of_valence_states_at_300_K_per_cm3": 7e+20, "valence_top_at": "zone-boundary point k = (0.5, 0, 0)", "distance_to_the_next_valence_band_eV": 0.0}, "structure": {"cell": {"a": 7.459, "b": 9.266, "c": 9.891, "alpha": 85.2, "beta": 68.99, "gamma": 74.14}, "sites": [["C", "2i", 0.0147, 0.4677, 0.2891], ["C", "2i", 0.1059, 0.3126, 0.3277], ["C", "2i", 0.1237, 0.1409, 0.5071], ["C", "2i", 0.2092, 0.9033, 0.8479], ["C", "2i", 0.2146, 0.7915, 0.7606], ["C", "2i", 0.2463, 0.2095, 0.2216], ["C", "2i", 0.2429, 0.8667, 0.9777], ["C", "2i", 0.266, 0.0319, 0.4091], ["C", "2i", 0.2554, 0.6413, 0.8021], ["C", "2i", 0.2868, 0.7178, 0.0186], ["C", "2i", 0.2946, 0.6053, 0.9304], ["C", "2i", 0.3281, 0.0675, 0.2634], ["C", "2i", 0.3896, 0.5144, 0.5116], ["H", "2i", 0.0148, 0.5512, 0.3618], ["H", "2i", 0.096, 0.4934, 0.178], ["H", "2i", 0.0698, 0.118, 0.6222], ["H", "2i", 0.1797, 1.0197, 0.8157], ["H", "2i", 0.1853, 0.8211, 0.6607], ["H", "2i", 0.211, 0.2883, 0.8907], ["H", "2i", 0.2354, 0.9551, 0.0463], ["H", "2i", 0.2905, 0.2408, 0.1086], ["H", "2i", 0.3158, 0.6894, 0.1188], ["H", "2i", 0.329, 0.9223, 0.4445], ["H", "2i", 0.3302, 0.4885, 0.9606], ["H", "2i", 0.3206, 0.2145, 0.6832], ["H", "2i", 0.3294, 0.6255, 0.4751], ["H", "2i", 0.365, 0.4328, 0.4506], ["H", "2i", 0.44, 0.9849, 0.1847], ["H", "2i", 0.4965, 0.2799, 0.7656], ["B", "2i", 0.3278, 0.2965, 0.7694], ["P", "2i", 0.2443, 0.4925, 0.7008], ["N", "2i", 0.0452, 0.2783, 0.4687]], "relaxed_in": "r²SCAN+rVV10", "starting_structure": "a measured one from the Crystallography Open Database"}, "ground_state": {"method": "r²SCAN+rVV10", "program": "dft", "energy_above_hull_meV_per_atom": 213, "magnetic_order": "none"}, "notes_on_the_results": {"on_the_method": {"known_error": "We have no test on crystals of molecules or on bands as narrow as its electrons' and holes', whose masses depend strongly on the functional, and whose real carriers often hop as small polarons."}}, "run_times": {"this_property": ["r²SCAN+rVV10 single point with band energies, 5 runs (64 atoms, 18 k-points): from 22 s (bands at 82 k-points) to 87 s (bands at 320 k-points) on 16 vCPUs, summing to 3.4 min.", "BoltzTraP2, band interpolation and Boltzmann transport (64 atoms, 9 bands, 388 irreducible k-points): 6 s on 4 vCPUs (AMD EPYC).", "Together these used 55 vCPU-minutes."]}}